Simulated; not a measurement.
{"formula": "Pd6AgBi2", "space_group": "C2/m", "property": "relaxed structure and formation energy", "method": {"name": "r²SCAN", "program": "dft", "known_error": "On compounds other than oxides and halides in our tests, it missed measured formation enthalpies by 0.06 eV per atom and volumes by 1.6% on average. Its competing phases and elements may have used any of our builds. Put on one zero, their energies agreed within 0.13 meV per atom in nine of ten, but about one magnetic run in fifty ended in another state."}, "notes": ["A learned potential took the relaxation's first steps, and DFT finished it. No distortion of lower symmetry was looked for, except any that an order of spins or orbitals brings, so the crystal may be unstable against one.", "The values with spin–orbit coupling rest on a further run, with no atom moved. All the others leave it out. In our tests on four compounds of Pb, formation energies lay 0.12 eV per atom below measured enthalpies on average without the coupling, and 0.03 below with it.", "The hull is built from a list of measured and predicted phases of these elements, in the same method. Most of those were relaxed by a learned potential and then loosely by DFT, which in a few left the potential's cell as it was.", "In our tests the cohesive energies of 22 transition metals missed by 0.4 eV per atom on average, and a compound carries its elements' errors in proportion.", "Without spin–orbit coupling, which lowers free atoms of Tl, Pb, Bi and Po, the cohesive energy is too high.", "The states at the Fermi level are averaged over about 0.1 eV.", "A label such as Pd1 counts that element's sites, in the structure's order.", "The formation energy is relative to fcc Pd (ferromagnetic in r²SCAN, unlike the real metal; the moments lower that metal by about 10 meV per Pd atom), fcc Ag and rhombohedral Bi.", "Our list of phases has no other structure of this formula, so none was compared."], "values": {"formation_energy_eV_per_atom": -0.204, "energy_above_hull_meV_per_atom": 16, "cohesive_energy_eV_per_atom": 3.76, "band_gap_eV": 0.0, "states_at_fermi_level_per_eV_per_atom": 0.39, "unenhanced_sommerfeld_coefficient_mJ_per_K2_per_mol_of_atoms": 0.91, "density_g_per_cm3": 12.35, "volume_Å3_per_atom": 17.39, "magnetic_order": "none", "formation_energy_with_spin_orbit_eV_per_atom": -0.152, "band_gap_with_spin_orbit_eV": 0.0, "states_at_fermi_level_with_spin_orbit_per_eV_per_atom": 0.41, "dimensions_of_bonding": 3, "is_polar": false, "nearest_neighbours_Å": {"Pd–Pd": 2.74, "Pd–Bi": 2.76, "Pd–Ag": 2.81}, "neighbours": {"Pd1": "3 Bi (1 at 2.78 and 2 at 2.86 Å), 8 Pd at 2.85 to 3.05 Å and 1 Ag at 2.85 Å [cuboctahedron]", "Pd2": "3 Ag (2 at 2.81 and 1 at 2.92 Å), 4 Bi (1 at 2.90, 2 at 2.94 and 1 at 2.99 Å) and 5 Pd (1 at 2.90, 2 at 2.97 and 2 at 3.05 Å) [cuboctahedron]", "Pd3": "9 Pd at 2.74 to 2.98 Å and 3 Bi (1 at 2.76 and 2 at 2.88 Å) [cuboctahedron]", "Ag": "8 Pd (4 at 2.81, 2 at 2.85 and 2 at 2.92 Å) and 4 Bi at 3.14 Å [cuboctahedron]", "Bi": "10 Pd at 2.76 to 2.99 Å and 2 Ag at 3.14 Å [cuboctahedron]"}, "lowest_mixture_of_other_formulas": [{"formula": "Pd3Bi", "space_group": "Pmma", "share_of_atoms": 0.593, "formation_energy_eV_per_atom": -0.239, "structure_is_from": "the Materials Project"}, {"formula": "Pd5Bi2", "space_group": "C2/m", "share_of_atoms": 0.259, "formation_energy_eV_per_atom": -0.256, "structure_is_from": "the Materials Project"}, {"formula": "PdAg3", "space_group": "P4/mmm", "share_of_atoms": 0.148, "formation_energy_eV_per_atom": -0.075, "structure_is_by_analogy": true}], "energy_above_that_mixture_meV_per_atom": 16}, "structure": {"cell": {"a": 8.824, "b": 4.271, "c": 8.548, "beta": 103.63}, "sites": [["Pd", "4i", 0.0078, 0, 0.3354], ["Pd", "4i", 0.3397, 0, 0.1025], ["Pd", "4i", 0.3415, 0, 0.4425], ["Ag", "2a", 0, 0, 0], ["Bi", "4i", 0.3161, 0, 0.7584]], "relaxed_in": "r²SCAN", "before_relaxation": {"source": "a calculated one from the Alexandria database", "space_group": "C2/m", "cell": {"a": 8.94, "b": 4.307, "c": 8.626, "beta": 103.98}, "sites": [["Pd", "4i", 0.007, 0, 0.3361], ["Pd", "4i", 0.3393, 0, 0.1037], ["Pd", "4i", 0.3412, 0, 0.4429], ["Ag", "2a", 0, 0, 0], ["Bi", "4i", 0.3172, 0, 0.7595]]}}, "notes_on_the_results": {"notes": ["The relaxed crystal is itself among the listed phases, one from Alexandria.", "No lower state came from starting with parallel spins."]}, "run_times": {"relaxation_and_ground_state": ["The learned potential PET-MAD, first guess at the structure, which DFT may not use (9 atoms): 13 s on 4 vCPUs (AMD EPYC).", "r²SCAN single point, 4 runs (9 atoms): from 12 s (200 k-points, light settings) to 21 s (200 k-points, spin-polarised, light settings) on 4 vCPUs (AMD EPYC), summing to 65 s.", "r²SCAN single point (9 atoms, 576 k-points): 13 s on 16 vCPUs (AMD EPYC).", "r²SCAN relaxation, 2 runs (9 atoms): 11 s (288 k-points, 5 steps) and 19 s (576 k-points, 4 steps) on 16 vCPUs (AMD EPYC).", "r²SCAN single point with band energies (9 atoms, 300 k-points, bands at 368 k-points): 25 s on 16 vCPUs (AMD EPYC).", "r²SCAN single point with density of states (9 atoms, 144 k-points, 1,152-point k-mesh for the density of states): 14 s on 16 vCPUs (AMD EPYC).", "r²SCAN+SOC single point with density of states (9 atoms, 144 k-points, 1,152-point k-mesh for the density of states): 39 s on 16 vCPUs (AMD EPYC).", "Together these used 37 vCPU-minutes."]}}